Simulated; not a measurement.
{"material": "amorphous Ge₅₀Ga₁₆S₃₄", "family": "selector and phase-change alloys", "design": {"base": "Ge", "second": "S", "second_percent": 34, "third": "Ga", "third_percent": 16, "fourth": null, "fourth_percent": 0}, "nominal_atomic_percent": {"Ga": 16.0, "Ge": 50.0, "S": 34.0}, "method": "One cell of this glass, which learned potentials quenched from the melt and DFT then relaxed. One cell's values scatter about the glass's. The melts were cooled under a load, which was chosen to bring six trial glasses near their measured densities. So fast a quench leaves more disorder than a real glass has, and the composition may really crystallise or unmix. VASP then calculated the cells in r²SCAN+rVV10 at one k-point, without spin. A cell counts as relaxed if no force is over 0.15 eV/Å. A learned potential proposes how the ions follow a strain or a field, and directions in which it slides are pinned. That can leave one cell's modulus a fifth too high. The moduli are Voigt's averages, an upper bound. Neighbours are counted within 0.4 Å of the sum of their covalent radii but not across four-membered rings, and their means are over the atoms. The mean bond length averages each kind of bond's median. The formation energy is from the elements' crystals and molecules, whose runs had their own cutoff and k-meshes, with no correction. The electrons' responses are plain r²SCAN's. The spectrum is of independent electrons on a finer mesh, with the empty bands raised by HSE06's shift. Tauc's line is fitted where α is 100,000 to 400,000 per cm. The index is at 1550 nm, from that spectrum alone. The index leaves out the defects' absorption, below the Tauc gap or under 0.25 eV in r²SCAN. A nearly gapless cell's index can be a fifth from the others'.", "check_against_measurements": {"summary": "Against measurements on chalcogenide films and glasses, this method's mean error, and its root-mean-square error in a change, were: density 3% low and 4% (32 cases, and 1 with no value); Young's modulus 14% low and 20% (32 cases); index 7% high and 11% (18 cases); dielectric constant κ 4% high and 24% (8 cases, and 2 with no value); Tauc gap 22% low and 29% (27 cases). Over amorphous materials of all sorts, they were 1% high and 2% for 50 bond lengths, and 1% high and 13% for 53 coordination numbers. Between like materials the Tauc gap did no better than predicting no change. There were too few cases to judge dielectric constant κ. No formation energy or thermal conductivity was compared.", "properties": {"density": {"bar": "met", "least_change_taken_as_resolved": "10%"}, "Young's modulus": {"bar": "missed, with an error in a change of 20%, against a bar of 13% and 44% for predicting no change", "least_change_taken_as_resolved": "22%"}, "refractive index": {"bar": "missed, with an error in a change of 11%, against a bar of 3.5% and 22% for predicting no change", "least_change_taken_as_resolved": "13%"}, "mean bond length": {"bar": "missed, with an error in a change of 2.7% among films, against a bar of 2% and 22% for predicting no change", "least_change_taken_as_resolved": "4%"}, "mean coordination number": {"bar": "missed, with an error in a change of 13% (15% among films), against a bar of 10% and 69% for predicting no change", "least_change_taken_as_resolved": "17%"}}, "failed": {"Tauc gap, between like materials": "an error in a change of 29%, against a bar of 9% and 24% for predicting no change"}}, "atoms_in_the_cell": {"Ga": 16, "Ge": 50, "S": 34}, "density_g_per_cm3": 4.231, "youngs_modulus_gpa": 66.791, "mean_coordination": 3.48, "mean_bond_length_angstrom": 2.4, "formation_energy_ev_per_atom": -0.192, "static_dielectric_constant": 15.612, "refractive_index": 3.571, "tauc_gap_ev": 0.821, "bulk_modulus_gpa": 41.654, "shear_modulus_gpa": 27.09, "electronic_dielectric_constant": 11.097, "hse06_gap_between_levels_at_gamma_ev": 1.048, "failures": [], "structure_from_the_learned_potential": {"cubic_cell_side_angstrom": 13.247, "positions_angstrom": {"Ga": [[1.34, 5.181, 4.055], [9.299, 2.252, 9.31], [7.304, 3.953, 5.022], [4.461, 6.059, 11.97], [1.416, 1.022, 4.531], [4.951, 5.208, 2.956], [4.903, 8.66, 8.813], [7.714, 10.142, 10.525], [6.571, 11.734, 7.058], [3.79, 11.333, 4.742], [0.812, 12.472, 11.564], [3.811, 3.592, 6.573], [4.692, 12.101, 9.996], [2.306, 6.902, 7.572], [3.528, 7.872, 1.882], [11.832, 6.252, 2.099]], "Ge": [[3.281, 13.191, 1.457], [1.529, 7.417, 11.806], [8.41, 5.335, 12.869], [10.56, 9.177, 12.802], [9.116, 1.295, 0.23], [8.78, 10.637, 2.509], [3.329, 4.942, 8.541], [7.148, 5.12, 9.147], [11.089, 3.498, 4.328], [6.85, 0.52, 12.718], [2.824, 9.838, 3.017], [10.63, 11.234, 0.906], [9.135, 5.534, 10.536], [11.755, 4.19, 6.581], [5.732, 12.49, 1.302], [12.349, 10.095, 4.307], [10.245, 0.21, 8.328], [3.357, 2.171, 11.786], [12.109, 6.586, 6.767], [5.566, 1.995, 7.396], [11.11, 11.992, 10.132], [12.624, 11.685, 2.411], [10.161, 9.017, 3.808], [12.614, 7.861, 13.034], [8.445, 7.783, 13.141], [6.099, 4.544, 13.015], [8.944, 1.242, 2.793], [11.074, 1.035, 4.209], [1.286, 9.241, 4.854], [9.707, 10.344, 7.432], [1.62, 11.27, 1.47], [7.388, 12.538, 3.225], [9.749, 7.169, 7.102], [5.816, 2.503, 11.631], [0.915, 6.984, 5.592], [11.878, 13.244, 6.38], [10.262, 7.53, 9.574], [1.964, 3.844, 10.343], [10.108, 9.813, 10.517], [10.838, 13.056, 12.445], [12.755, 4.111, 9.885], [10.106, 3.628, 0.319], [8.866, 3.782, 3.074], [10.576, 3.509, 10.981], [12.524, 6.559, 9.203], [2.442, 10.519, 6.727], [5.078, 6.317, 9.609], [7.126, 9.057, 1.524], [6.858, 2.705, 9.403], [8.189, 5.253, 6.927]], "S": [[6.863, 12.356, 10.803], [1.118, 7.939, 9.567], [0.004, 12.02, 9.544], [4.841, 13.013, 7.811], [5.721, 7.484, 2.644], [9.882, 6.895, 3.075], [12.762, 4.288, 2.892], [6.96, 8.237, 11.444], [2.821, 5.656, 2.277], [2.178, 5.215, 12.156], [6.898, 9.819, 8.312], [3.846, 8.491, 6.787], [12.868, 0.768, 12.702], [9.688, 3.549, 7.318], [12.948, 0.722, 2.92], [6.157, 11.309, 4.851], [8.879, 8.841, 5.731], [0.012, 8.044, 1.934], [13.065, 2.996, 7.918], [2.749, 2.039, 0.73], [11.79, 10.906, 6.405], [1.173, 10.531, 12.67], [3.732, 10.136, 10.065], [3.441, 0.296, 3.762], [5.576, 10.381, 0.537], [11.854, 5.75, 13.116], [5.181, 5.009, 5.206], [6.981, 1.778, 5.703], [5.929, 3.584, 1.807], [8.753, 12.451, 6.8], [2.047, 3.213, 5.071], [3.549, 8.082, 12.734], [3.066, 13.243, 11.203], [0.883, 0.044, 6.457]]}}, "structure_relaxed_by_dft": {"cubic_cell_side_angstrom": 13.183, "positions_angstrom": {"Ga": [[1.322, 5.176, 3.982], [9.227, 2.263, 9.206], [7.259, 3.923, 5.019], [4.473, 6.013, 11.964], [1.38, 1.043, 4.454], [4.927, 5.111, 2.975], [4.845, 8.573, 8.806], [7.636, 10.04, 10.499], [6.523, 11.65, 7.038], [3.736, 11.308, 4.74], [0.819, 12.393, 11.454], [3.732, 3.549, 6.526], [4.66, 12.038, 9.938], [2.293, 6.866, 7.508], [3.553, 7.827, 1.874], [11.793, 6.212, 2.027]], "Ge": [[3.28, 13.157, 1.446], [1.555, 7.43, 11.756], [8.465, 5.247, 12.95], [10.519, 9.138, 12.81], [9.068, 1.321, 0.171], [8.779, 10.671, 2.538], [3.257, 4.895, 8.508], [7.117, 5.101, 9.117], [10.988, 3.579, 4.311], [6.82, 0.495, 12.629], [2.829, 9.779, 3.013], [10.587, 11.255, 0.893], [9.056, 5.519, 10.549], [11.74, 4.147, 6.555], [5.71, 12.452, 1.308], [12.297, 10.062, 4.247], [10.188, 0.214, 8.294], [3.333, 2.151, 11.721], [12.082, 6.55, 6.776], [5.463, 1.953, 7.325], [11.053, 11.878, 10.056], [12.586, 11.659, 2.356], [10.127, 8.984, 3.794], [12.609, 7.857, 12.952], [8.463, 7.706, 13.166], [6.116, 4.502, 13.004], [8.886, 1.339, 2.765], [10.984, 1.104, 4.203], [1.298, 9.297, 4.886], [9.65, 10.266, 7.403], [1.644, 11.222, 1.451], [7.347, 12.566, 3.248], [9.719, 7.097, 7.079], [5.793, 2.494, 11.569], [0.911, 6.999, 5.506], [11.787, 0.009, 6.347], [10.206, 7.473, 9.561], [1.932, 3.825, 10.341], [10.031, 9.736, 10.513], [10.785, 13.018, 12.307], [12.682, 4.071, 9.863], [10.242, 3.518, 0.179], [8.752, 3.941, 3.022], [10.492, 3.487, 10.848], [12.478, 6.525, 9.201], [2.409, 10.547, 6.815], [5.039, 6.242, 9.601], [7.147, 9.05, 1.532], [6.78, 2.679, 9.315], [8.121, 5.231, 6.892]], "S": [[6.858, 12.309, 10.697], [1.109, 7.948, 9.528], [0.013, 11.866, 9.446], [4.733, 12.91, 7.745], [5.744, 7.392, 2.582], [9.82, 6.872, 2.998], [12.711, 4.251, 2.819], [6.945, 8.111, 11.464], [2.828, 5.61, 2.23], [2.161, 5.228, 12.138], [6.856, 9.706, 8.276], [3.835, 8.468, 6.762], [12.818, 0.802, 12.544], [9.627, 3.476, 7.188], [12.835, 0.77, 2.854], [6.138, 11.224, 4.802], [8.833, 8.767, 5.688], [0.077, 7.983, 1.941], [12.984, 2.903, 7.922], [2.725, 2.081, 0.737], [11.706, 10.865, 6.346], [1.139, 10.457, 12.604], [3.762, 10.052, 10.135], [3.441, 0.367, 3.741], [5.586, 10.336, 0.531], [11.874, 5.714, 12.97], [5.104, 5.005, 5.227], [6.863, 1.725, 5.614], [5.907, 3.46, 1.84], [8.694, 12.37, 6.758], [1.867, 3.232, 5.13], [3.572, 8.066, 12.674], [3.109, 13.107, 11.309], [0.864, 0.004, 6.363]]}}, "run_times": ["melt and quench on a learned NEP in LAMMPS, and an anneal on PET-MAD-S 1.6, 6 runs (100 atoms): 838 to 1,023 s each on 4 vCPUs (Intel Xeon).", "r²SCAN+rVV10 relaxation in VASP, 6 runs (100 atoms): 301 to 524 s each on 16 vCPUs (AMD EPYC, Intel Xeon).", "r²SCAN response to a field in VASP, 4 runs (100 atoms): 944 to 2,172 s each on 16 vCPUs (AMD EPYC, Intel Xeon).", "r²SCAN+rVV10 force constants in VASP, 4 runs (100 atoms): 378 to 482 s each on 16 vCPUs (AMD EPYC, Intel Xeon).", "r²SCAN+rVV10 elastic constants in VASP, 6 runs (100 atoms): 558 to 1,674 s each on 16 vCPUs (AMD EPYC, Intel Xeon).", "HSE06 levels in VASP, 4 runs (100 atoms): 117 to 284 s each on 16 vCPUs (AMD EPYC, Intel Xeon).", "r²SCAN optical spectrum in VASP, 4 runs (100 atoms): 330 to 769 s each on 16 vCPUs (AMD EPYC, Intel Xeon)."]}